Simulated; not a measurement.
{"material": "amorphous As₂₅Ge₂₄Te₅₁", "nominal_atomic_percent": {"As": 25.0, "Ge": 24.0, "Te": 51.0}, "how_its_cells_were_made": "A learned potential (a NEP) cooled 6 melts of about 100 atoms (starting temperature 1200 K) at 0.7 K/ps, under 0.3 GPa, and another, PET-MAD, annealed them. VASP, in r²SCAN+rVV10 without spin, then relaxed each glass's atoms and volume at 0 K. The melts were cooled under a load, which was chosen to bring six trial glasses near their measured densities. So fast a quench leaves more disorder than a real glass has, and the composition may really crystallise or unmix.", "cell": "Number 2 of 6. One cell's values scatter about the glass's.", "atoms_in_the_cell": {"As": 26, "Ge": 25, "Te": 53}, "structure": {"method": "A learned potential's quench, last relaxed in r²SCAN+rVV10 by our DFT code.", "cubic_cell_side_angstrom": 14.9, "positions_angstrom": {"As": [[0.7, 1.53, 5.85], [7.5, 3.73, 8.42], [14.67, 12.79, 13.97], [6.07, 7.27, 2.95], [13.75, 8.67, 3.11], [12.7, 5.43, 10.77], [8.7, 4.46, 10.47], [11.15, 1.61, 14.6], [0.86, 8.03, 11.02], [9.94, 7.82, 3.86], [9.74, 0.67, 12.8], [10.35, 13.32, 13.66], [4.5, 6.68, 1.07], [1.2, 5.88, 9.84], [9.25, 12.48, 9.71], [7.14, 7.22, 6.04], [3.39, 8.61, 5.62], [8.39, 7.75, 1.86], [6.47, 0.26, 8.16], [2.01, 7.28, 13.06], [2.24, 13.99, 10.27], [3.13, 11.18, 13.32], [13.91, 6.18, 8.7], [7.9, 8.4, 9.98], [13.85, 7.08, 14.35], [9.54, 6.64, 9.44]], "Ge": [[9.43, 10.12, 8.93], [1.1, 9.73, 5.82], [9.67, 2.65, 5.35], [4.52, 14.8, 0.5], [11.89, 7.13, 2.51], [12.65, 13.59, 12.65], [6.46, 3.03, 14.22], [4.25, 2.19, 10.64], [6.55, 8.72, 7.9], [8.38, 4.58, 14.62], [4.79, 11.23, 2.05], [8.17, 13.53, 2.5], [5.71, 7.88, 14.18], [3.63, 11.16, 8.12], [0.06, 13.45, 4.15], [5.3, 5.61, 6.42], [8.64, 5.71, 7.35], [6.86, 11.07, 7.16], [6.61, 4.81, 3.05], [13.54, 7.44, 11.93], [6.93, 12.82, 8.91], [1.75, 9.41, 14.36], [7.75, 0.86, 14.25], [11.23, 14.25, 4.2], [12.89, 0.99, 6.93]], "Te": [[9.04, 11.64, 12.14], [3.87, 8.48, 8.24], [14.31, 14.72, 1.9], [9.96, 1.26, 7.78], [10.95, 10.22, 3.22], [8.01, 6.86, 13.38], [1.01, 11.23, 7.97], [0.6, 6.62, 2.51], [4.93, 11.88, 10.32], [10.85, 3.07, 9.73], [14.79, 0.3, 9.51], [8.82, 14.14, 5.1], [13.77, 8.36, 5.74], [12.95, 13.13, 5.9], [2.14, 14.34, 5.46], [13.31, 1.21, 13.06], [11.88, 9.42, 11.85], [1.85, 1.37, 1.89], [14.07, 3.97, 7.29], [4.26, 7.99, 11.98], [5.12, 3.28, 1.54], [11.34, 7.61, 14.87], [13.01, 13.14, 10.08], [0.95, 11.78, 11.84], [8.74, 10.38, 1.31], [4.76, 11.81, 5.81], [2.95, 6.03, 5.31], [6.34, 13.66, 13.8], [1.27, 11.15, 3.63], [13.29, 4.79, 2.42], [4.89, 4.07, 12.47], [6.17, 3.46, 5.24], [14.24, 4.45, 14.46], [14.86, 4.08, 11.45], [5.31, 5.08, 8.97], [12.11, 1.83, 4.35], [6.18, 10.45, 14.57], [14.24, 10.36, 0.05], [1.79, 2.77, 7.9], [2.93, 8.74, 1.77], [2.83, 0.58, 12.31], [5.49, 13.91, 2.94], [6.8, 1.2, 10.54], [11.95, 9.53, 9.08], [10.81, 4.13, 13.76], [3.82, 0.27, 8.12], [10.78, 5.06, 6.01], [11.6, 13.22, 1.89], [8.55, 1.19, 1.77], [2.82, 12.62, 0.63], [9.24, 10.45, 6.33], [1.32, 3.18, 3.85], [9.09, 4.73, 2.27]]}}, "density": {"method": "The volume that VASP's r²SCAN+rVV10 gave after the learned potential's quench.", "known_error": "It was about 4% under the measured density in 32 chalcogenide glasses and films.", "g_per_cm3": 5.28}, "thermal_conductivity": {"method": "Calculated by the harmonic theory of Allen and Feldman, in r²SCAN+rVV10 without spin, by our plane-wave PAW DFT code. That relaxed the cell's atoms again at its volume, to 0.003 eV/Å, and found its force constants by perturbation theory, at 300 eV and Γ. They were interpolated to 4×4×4 wavevectors. The long-ranged forces of the Born charges are left out in this cell, where the filled and empty levels at that k-point, which may be a defect's, lie within 0.5 eV, and the levels there are smeared by 0.05 eV. A mode's diffusivity sums its couplings to the others by the heat flux, and we gave that sum's delta function a Gaussian's standard deviation of 0.31 meV, which is four spacings of the lower half of the modes. The modes have Bose–Einstein statistics, and the structure is frozen at every temperature. Anharmonicity, the long free paths of sound waves, any electrons' heat and a film's interfaces are left out.", "known_error": "It usually reads low, and it failed its check on changes. For about 35 chalcogenide glasses and films at room temperature, it gave a median of about 0.75 of the measured value, and 0.6 to 1.15 for eight in ten. Most bulk selenides read about 0.7, as did Ge₂Sb₂Te₅, the best-measured film, while one laboratory's films and two Te-rich glasses mostly read high. It followed the changes among bulk Ge–Ga–Se glasses, but among like tellurides it did worse than assuming none. Other temperatures are unchecked, and many such glasses soften or crystallise below 600 K.", "cautions": ["Some of these results are doubtful; see the notes after them."], "at_300_k_w_per_m_k": 0.136, "along_x_y_and_z_at_300_k_w_per_m_k": [0.155, 0.143, 0.108], "by_temperature_w_per_m_k": {"100 K": 0.127, "150 K": 0.132, "200 K": 0.134, "250 K": 0.135, "300 K": 0.136, "400 K": 0.136, "500 K": 0.137, "600 K": 0.137}, "notes_on_the_results": {"cautions": ["In this cell, some interpolated modes away from Γ are imaginary, and are left out."]}}, "run_times": ["r²SCAN+rVV10 relaxation, perturbation theory and Allen–Feldman sums in our DFT code (104 atoms): 3,156 s on 16 vCPUs (AMD EPYC)."]}